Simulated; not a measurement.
{"formula": "Rb4NaPa3Se8", "space_group": "R-3m", "property": "refractive index and optical absorption", "method": {"name": "r²SCAN+rVV10 by independent particles, moved to HSE06's gap, without excitons, local fields, phonons or spin–orbit coupling", "program": "dft", "known_error": "We have no test on magnets, and in our tests on 54 other crystals with direct gaps over 1.2 eV, it missed the refractive index measured below the gap by 3% on average."}, "notes": ["Spin–orbit coupling, which is left out, splits a partly filled f shell, and may change the gap and this spectrum markedly.", "The onsets share the error of HSE06's gap. We have no test on such magnets, and in our tests on four magnetic dioxides of actinides HSE06 missed the measured gap by 0.3 eV on average.", "The remaining notes are on the crystal's structure and ground state.", "Few compounds of Pa have been made, so a missing competing phase is likelier than usual.", "A partly filled 5f shell has several states in r²SCAN, and a calculation can end in one that is up to 0.1 eV per atom above the lowest, with another gap and another ranking of the magnetic orders.", "r²SCAN puts the filled 5f levels of protactinium too high and the empty ones too low, so the real gap may be much wider than r²SCAN's.", "r²SCAN+rVV10 can choose the wrong magnetic order, or give one to a crystal that really has none."], "caution": "Some of these results are doubtful; see the notes after them.", "values": {"refractive_index_at_long_wavelengths": 2.88, "electronic_permittivity": 8.31, "refractive_index_at_589_nm": 2.41, "refractive_index_at_589_nm_by_polarisation": {"across c": 2.43, "along c": 2.37}, "birefringence_at_long_wavelengths": 0.956, "birefringence_at_589_nm": 0.111, "abbe_number": null, "onset_of_direct_absorption_at_1_per_μm_eV": 0.34, "onset_above_band_gap_eV": 0.17, "onset_of_direct_absorption_at_10_per_μm_eV": 3.01, "direct_absorption_at_589_nm_per_μm": 1.6, "efficiency_of_an_ideal_solar_cell_0.5_μm_thick_by_direct_absorption_percent": 0.7}, "structure": {"cell": {"a": 8.583, "c": 23.678}, "sites": [["Rb", "3a", 0, 0, 0], ["Rb", "9e", 0.5, 0, 0], ["Na", "3b", 0, 0, 0.5], ["Pa", "9d", 0.5, 0, 0.5], ["Se", "6c", 0, 0, 0.2343], ["Se", "18h", 0.1599, 0.8401, 0.1003]], "relaxed_in": "r²SCAN+rVV10", "starting_structure": "a calculated one from the Alexandria database"}, "ground_state": {"method": "r²SCAN+rVV10", "program": "dft", "energy_above_hull_meV_per_atom": 21, "magnetic_order": "antiferromagnetic", "kind_of_order_is_decided_in_this_method": false}, "notes_on_the_results": {"notes": ["Every transition is moved down by 0.01 eV, which makes the least direct gap 0.33 eV, as in HSE06. The band gap in HSE06 is 0.17 eV, and without phonons nothing is absorbed between the two. The calculated cell, of 32 atoms, is nearly 8 copies of a smaller one, whose bands it folds together, so the least direct gap here may be an indirect gap of that smaller cell.", "The transition across r²SCAN+rVV10's least direct gap is forbidden or nearly so: its Kane energy 2|p|²/m is under 0.01 eV. The first transition at that point whose mean Kane energy is 1 eV or more lies 2.91 eV higher.", "The polarisations' onsets lie close together: their spread, from where one reaches 1 per μm to where all do, is 0.08 eV.", "Up to 7 eV, the mean ε₂, smoothed by 0.1 eV, has peaks of 4.8 at 0.5 eV, 0.80 at 1.8 eV and 5.7 at 4.1 eV.", "Light of 589 nm lies above the direct gap, so the index there is the real part of a complex one, which we haven't tested and which can change fast with the wavelength. The mean index rises by 0.2618 from 656 to 486 nm, for an Abbe number of 5.4, which doesn't count, since the crystal absorbs at or near those wavelengths.", "Sunlight (AM1.5G) offers 69.0 mA/cm² above the band gap of 0.17 eV, of which a film 500 nm thick on a mirror, with no reflection at its front, absorbs 60.6 by direct transitions. With only the radiative loss of a perfect absorber with that gap, a film's efficiency would be 0.7%.", "In a magnet one shift for all transitions is crude, and those within an ion's own shell, which colour many such crystals, are missing. Its magnetic order, with its orbitals, has less symmetry than the given structure, and so adds to any difference between polarisations. Domains, or warmth, would average that part out. With Pa, spin–orbit coupling could lower the edge by anything from almost nothing to about 1.2 eV, and no value from this spectrum is corrected for that. If p, d or f levels of Pa form a band edge, spin–orbit coupling mixes them, which can brighten a weak or forbidden transition, though not one that parity forbids. r²SCAN+rVV10 misplaces the f levels of Pa, so the transitions from or to them are unreliable.", "The order of its spins splits polarisations that the given structure makes alike, so the spread of the onsets is unsure, and the birefringence may owe something to that order.", "The remaining notes are on the crystal's structure and ground state.", "The ground state's moments on protactinium are the spins alone, without the orbital moments that spin–orbit coupling brings. The real moments on protactinium, and their order, may be quite different, or they may vanish.", "In its magnetic order, a distortion strains the crystal by up to 0.5% and shifts atoms by up to 0.05 Å, which is averaged out in the structure that is given.", "The ground state's band edges weren't searched for again with spin–orbit coupling, so its gap with that may be too wide."]}, "run_times": {"this_property": ["HSE06 single point with band energies, 2 runs (32 atoms, 4 k-points, bands at 4 k-points, spin-polarised): 19 to 65 min each on 32 vCPUs (Intel Xeon).", "PBEsol+U single point, with its SCF unconverged, 2 runs (32 atoms, 4 k-points, spin-polarised): 4.3 to 5.2 min each on 4 vCPUs (Intel Xeon).", "PBEsol+U single point (32 atoms, 4 k-points, spin-polarised): 6.2 min on 16 vCPUs (Intel Xeon).", "PBEsol+U single point (32 atoms, 4 k-points, spin-polarised): 2.6 min on 4 vCPUs (Intel Xeon).", "PBEsol+U search for the lowest filling of the orbitals (32 atoms, 4 k-points, spin-polarised, light settings): 48 min on 16 vCPUs (Intel Xeon).", "r²SCAN+rVV10 single point with independent-particle optics, 2 runs (32 atoms, 224 k-points, spin-polarised): 40 min (1 k-point for the optics, 114 empty bands) and 3.6 h (246 empty bands, k·p interpolation between the k-points) on 32 vCPUs (Intel Xeon).", "Together these used 195 vCPU-hours."]}}